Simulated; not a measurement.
{"material": "Ia-3 AgSbF₆(110) on P-4m2 AlGaAs₂(112) [zincblende (110)]", "family": "junctions of semiconductors and insulators", "design": {"substrate": "AlGaAs2", "film": "AgSbF6", "fit": 1}, "method": "One abrupt interface between two stoichiometric slabs in vacuum, at 0 K, with the film strained to the substrate. Indices are on the axes of each space group's standard setting. Each crystal was relaxed beforehand in r²SCAN+rVV10 in VASP. The learned potential PET-MAD ranked its faces and endings, and with D3 chose the arrangement, and but for magnetic metals and some other magnets set the film's thinning and inner displacements and each slab's far face, which DFT holds as they are. r²SCAN+rVV10 in our DFT code (PAW, 480 eV, dipole correction) relaxed up to 6 Å on each side of the interface, and the same atoms of each slab alone, for up to three pairs of endings. The values are those of the pair with the highest work of separation less the cost of its two cuts, which is the potential's less what the bare slabs gain in DFT. Band edges are those of the unstrained bulk crystals in HSE06, plus any spin–orbit shift from r²SCAN in VASP, lined up by the atoms' potentials in each slab's middle, and followed to the interface along any field there.", "check_against_measurements": {"summary": "The valence offsets were compared with published measurements on 103 pairs, whatever face was measured, and the conduction offsets on 40, many of them derived from measured gaps. They were 0.91 and 0.93 eV off (root mean square). Half of the valence offsets were within 0.38 eV, but 19 missed by over 1 eV, and the worst by 3.9 eV. Sorted afterwards, those with a face that is said to be made neutral by a partly filled plane, or with a warning of a field, did no better than predicting no change, and those with a gap of over 6 eV were about 1.2 eV off. The work and the dipole are unchecked. About a fifth of the library was added after this comparison: most of its magnets, ordered alloys and semimetals, every crystal of over 24 atoms, and those with Pr, Nd or a noble gas.", "properties": {"valence offset": {"bar": "missed, with a mean error in a change of 0.92 eV, against a bar of 0.35 and 1.76 for predicting no change", "least_change_taken_as_resolved": "0.95 eV"}, "conduction offset": {"bar": "missed, with a mean error in a change of 0.70 eV, against a bar of 0.35 and 1.42 for predicting no change", "least_change_taken_as_resolved": "0.95 eV"}}}, "warnings": ["AlGaAs₂ is a small ordered cell, which stands for a crystal whose mixed atoms are usually disordered. Its gap and band edges may differ from a random one's by a few tenths of an eV.", "Only those faces of AgSbF₆ that have small cells were tried, so it may have one of lower energy.", "Nothing tests how far the two crystals would react in time, or whether this interface could be grown. Other faces, endings or oxygen contents can give very different values."], "caution": "Some of these results are doubtful; see the notes after them.", "substrate": {"formula": "AlGaAs2", "space_group": "P-4m2", "lattice_lengths_A": [3.996, 3.996, 5.672], "face": "(112)", "cells_in_the_ending": 1, "outer_planes_before_relaxing": "AlGaAs₂, AlGaAs₂ at 2.0 Å", "on_the_relaxed_bare_face": "each element's outermost atom lies at a depth of 0.0 Å for As, 0.7 Å for Ga and 0.7 Å for Al", "hse06_gap_eV": 1.75, "r2scan_rvv10_gap_without_spin_orbit_coupling_eV": 1.46, "spin_orbit_coupling_included": true, "bare_ionisation_energy_eV": 5.47, "bare_electron_affinity_eV": 3.72}, "film": {"formula": "AgSbF6", "space_group": "Ia-3", "lattice_lengths_A": [9.587, 9.587, 9.587], "face": "(110)", "cells_in_the_ending": 1, "outer_planes_before_relaxing": "F, F₂ at 0.5 Å, F₂ at 1.3 Å, Ag₂Sb₂F at 1.7 Å (the cut goes through a plane of F₃, and leaves it partly filled, with F)", "on_the_relaxed_bare_face": "each element's outermost atom lies at a depth of 0.0 Å for F, 1.8 Å for Sb and 2.0 Å for Ag", "note": "The lattice lengths are the unstrained crystal's, and the bare levels the strained film's.", "hse06_gap_eV": 3.34, "r2scan_rvv10_gap_without_spin_orbit_coupling_eV": 2.0, "spin_orbit_coupling_included": true, "bare_ionisation_energy_eV": 9.05, "bare_electron_affinity_eV": 5.71}, "fit": "2 cells of AgSbF₆(110) on 3 of AlGaAs₂(112), with [001] along [20-1], in 135.7 Å² and 324 atoms; the film is strained by +2.3% and +2.1% in the plane and −1.9% along its normal", "values": {"valence_offset_eV": -2.61, "conduction_offset_eV": -1.02, "work_of_separation_J_per_m2": 0.58, "shortest_distance_across_A": 1.84, "interface_dipole_eV": 0.98, "alignment": "staggered (type II), with the lower conduction edge in AgSbF₆ and the higher valence edge in AlGaAs₂"}, "standard_errors": {}, "definitions": {"valence_offset_eV": "The film's valence edge less the substrate's.", "conduction_offset_eV": "The film's conduction edge less the substrate's.", "work_of_separation_J_per_m2": "The energy to part the interface into two relaxed slabs, with the film still strained.", "shortest_distance_across_A": "The shortest distance between an atom of the substrate and one of the film.", "interface_dipole_eV": "How far joining raises the film's levels against the substrate's, from where a common vacuum level puts them."}, "search": ["the learned potential PET-MAD, with D3's dispersion, relaxed 32 placings, and has a work of separation of 0.63 J/m² for this one", "AlGaAs₂ ends, before relaxing and in one cell of its face, in AlGaAs₂, AlGaAs₂ at 2.0 Å", "AgSbF₆ ends, before relaxing and in one cell of its face, in F, F₂ at 0.5 Å, F₂ at 1.3 Å, Ag₂Sb₂F at 1.7 Å (the cut goes through a plane of F₃, and leaves it partly filled, with F)", "AlGaAs₂'s indices are on its ordered cell's axes, and its (112) is the (110) face of its parent zincblende"], "other_endings": [], "bonding": "shortest distance across 1.84 Å (F–Al, the film's atom first); contacts within 1.17 times their covalent radii and 0.7 Å of both atoms' shortest: F–Al 1.5 per nm² at 1.84 Å, Ag–As 2.2 per nm² at 2.45–2.53 Å", "structure": {"cell_A": [[5.651, 8.007, 0.0], [-11.302, 8.007, 0.0], [0.0, 0.0, 56.0]], "symbols": "As Ga Al As As Ga Al As As Ga Al As As Ga Al As As Ga Al As As Ga Al As As Ga Al As As Ga Al As As Ga Al As As Ga Al As As Ga Al As As Ga Al As As Ga Al As As Ga Al As As Ga Al As As Ga Al As As Ga Al As As Ga Al As As Ga Al As As Ga Al As As Ga Al As As Ga Al As As Ga Al As As Ga Al As As Ga Al As As Ga Al As As Ga Al As As Ga Al As As Ga Al As As Ga Al As As Ga Al As As Ga Al As As Ga Al As F F F F F F Ag Ag Sb Sb F F F F F F F F F F F F Ag Ag Sb Sb F F F F F F F F F F F F Ag Ag Sb Sb F F F F F F F F F F F F Ag Ag Sb Sb F F F F F F F F F F F F Ag Ag Sb Sb F F F F F F F F F F F F Ag Ag Sb Sb F F F F F F F F F F F F Ag Ag Sb Sb F F F F F F F F F F F F Ag Ag Sb Sb F F F F F F F F F F F F Ag Ag Sb Sb F F F F F F F F F F F F Ag Ag Sb Sb F F F F F F F F F F F F Ag Ag Sb Sb F F F F F F F F F F F F Ag Ag Sb Sb F F F F F F", "substrate_atoms": 132, "positions_from_the_learned_potential_A": [[-1.61, 9.97, 6.88], [-6.07, 11.96, 7.56], [5.23, 7.97, 7.55], [-7.23, 5.96, 6.89], [-9.88, 7.96, 9.12], [-2.81, 9.96, 9.04], [-2.81, 13.97, 9.01], [-4.23, 11.97, 9.14], [-7.1, 5.95, 11.09], [-5.67, 15.96, 11.13], [-5.66, 11.97, 11.13], [-1.43, 9.97, 11.11], [-4.24, 11.96, 13.11], [-2.83, 13.96, 13.11], [-2.83, 9.96, 13.11], [-9.89, 7.96, 13.12], [-1.41, 9.96, 15.11], [-5.65, 11.97, 15.12], [-5.65, 15.97, 15.12], [-7.06, 5.96, 15.12], [-9.89, 7.97, 17.11], [-2.83, 9.97, 17.12], [-2.83, 13.97, 17.12], [-4.24, 11.98, 17.12], [-7.06, 5.97, 19.12], [-5.65, 15.98, 19.12], [-5.65, 11.98, 19.12], [-1.41, 9.98, 19.12], [-4.24, 11.99, 21.12], [-2.83, 13.99, 21.12], [-2.83, 9.99, 21.12], [-9.89, 7.99, 21.12], [-1.41, 9.98, 23.09], [-5.66, 11.98, 23.11], [5.64, 8.0, 23.12], [-7.09, 5.98, 23.14], [-9.89, 7.99, 25.11], [-2.78, 9.95, 25.14], [-2.85, 14.0, 25.18], [-4.21, 11.96, 25.09], [-7.13, 6.01, 27.18], [-5.83, 8.07, 26.81], [-6.07, 11.97, 26.64], [-1.67, 9.93, 27.29], [-7.26, 9.97, 6.88], [-0.42, 3.95, 7.56], [-0.42, 7.97, 7.55], [4.07, 5.96, 6.89], [1.42, 7.96, 9.12], [-8.46, 9.96, 9.04], [2.84, 5.96, 9.01], [1.42, 3.96, 9.14], [-7.1, 13.96, 11.09], [-0.02, 7.95, 11.13], [-0.01, 3.96, 11.13], [-7.08, 9.97, 11.11], [1.41, 3.95, 13.11], [2.83, 5.95, 13.11], [-8.48, 9.96, 13.11], [1.41, 7.96, 13.12], [-7.06, 9.96, 15.11], [0.0, 3.96, 15.12], [-0.0, 7.96, 15.12], [-7.06, 13.97, 15.12], [1.41, 7.97, 17.11], [-8.48, 9.97, 17.12], [2.83, 5.97, 17.12], [1.41, 3.97, 17.12], [-7.06, 13.98, 19.12], [-0.0, 7.98, 19.12], [0.0, 3.97, 19.12], [-7.06, 9.98, 19.12], [1.41, 3.98, 21.12], [2.83, 5.98, 21.12], [-8.48, 9.99, 21.12], [1.41, 7.99, 21.12], [-7.07, 9.96, 23.12], [-0.03, 3.97, 23.1], [-0.02, 7.97, 23.11], [-7.07, 14.0, 23.09], [1.42, 7.98, 25.08], [-8.42, 9.97, 25.21], [2.83, 5.96, 25.11], [1.45, 3.94, 25.03], [4.02, 5.95, 27.19], [5.31, 7.93, 26.82], [-0.01, 3.93, 26.95], [-7.21, 9.97, 27.35], [-1.61, 1.96, 6.88], [-0.42, 11.96, 7.56], [-6.07, 7.97, 7.55], [-1.58, 5.96, 6.89], [-4.23, 7.96, 9.12], [2.84, 9.96, 9.04], [-2.81, 5.96, 9.01], [-4.23, 3.96, 9.14], [-1.45, 5.95, 11.09], [-5.67, 7.95, 11.13], [-0.01, 11.97, 11.13], [-1.43, 1.96, 11.11], [-4.24, 3.95, 13.11], [-2.83, 5.95, 13.11], [2.83, 9.96, 13.11], [-4.24, 7.96, 13.12], [-1.41, 1.96, 15.11], [0.0, 11.97, 15.12], [-5.65, 7.96, 15.12], [-1.41, 5.96, 15.12], [-4.24, 7.97, 17.11], [2.83, 9.97, 17.12], [-2.83, 5.97, 17.12], [-4.24, 3.97, 17.12], [-1.41, 5.97, 19.12], [-5.65, 7.98, 19.12], [0.0, 11.98, 19.12], [-1.41, 1.97, 19.12], [-4.24, 3.98, 21.12], [-2.83, 5.98, 21.12], [2.83, 9.99, 21.12], [-4.24, 7.99, 21.12], [-1.46, 1.97, 23.14], [-0.0, 11.99, 23.14], [-5.65, 7.96, 23.1], [-1.45, 5.97, 23.17], [-4.19, 7.94, 25.03], [2.78, 10.01, 25.2], [-2.82, 5.92, 25.26], [-4.3, 3.98, 25.2], [-1.39, 5.91, 27.3], [-0.38, 8.03, 26.7], [-0.26, 11.91, 27.07], [-1.51, 2.01, 27.22], [-6.25, 9.7, 49.12], [0.25, 5.96, 48.72], [-2.13, 4.65, 48.29], [-5.82, 7.48, 47.61], [-8.21, 8.86, 47.44], [-1.88, 7.06, 47.38], [0.66, 1.37, 46.76], [-7.13, 13.49, 47.06], [-0.78, 5.48, 47.24], [-6.36, 9.29, 47.3], [0.2, 3.86, 47.02], [-4.52, 9.77, 47.05], [-6.87, 11.09, 46.87], [0.38, 6.37, 46.03], [-1.88, 5.0, 45.73], [4.54, 7.35, 45.56], [-6.44, 8.91, 45.42], [-9.16, 10.44, 45.22], [2.81, 5.05, 45.02], [-10.06, 7.77, 44.4], [-0.7, 1.55, 44.14], [0.49, 4.22, 44.03], [-7.57, 7.48, 43.89], [-1.9, 3.77, 43.67], [2.3, 3.68, 43.8], [5.09, 7.69, 43.77], [-7.19, 11.19, 43.58], [-6.07, 13.83, 43.43], [3.29, 7.61, 43.18], [-9.56, 10.31, 42.6], [2.43, 4.94, 42.36], [-0.44, 6.34, 42.26], [-0.0, 0.02, 41.99], [-5.08, 10.27, 41.9], [-7.35, 8.75, 41.65], [-0.05, 3.97, 41.06], [-2.37, 5.22, 40.8], [-7.32, 11.25, 40.69], [3.68, 5.71, 40.47], [0.85, 1.7, 40.47], [-6.21, 9.71, 40.47], [-0.56, 5.71, 40.47], [-5.1, 8.19, 40.25], [1.26, 6.18, 40.12], [-1.08, 7.44, 39.87], [-5.08, 10.68, 39.28], [-7.33, 9.16, 39.03], [1.72, 3.35, 38.92], [-0.7, 5.08, 38.67], [-6.34, 14.45, 38.57], [-0.02, 1.07, 38.33], [-7.22, 11.78, 37.72], [2.11, 5.56, 37.48], [-5.19, 8.23, 37.37], [-1.97, 3.71, 37.14], [-7.62, 7.7, 37.15], [5.1, 7.69, 37.14], [2.27, 3.69, 37.13], [-1.56, 7.16, 36.92], [-8.88, 9.83, 36.8], [0.46, 3.6, 36.54], [-6.73, 14.31, 35.95], [-0.4, 0.93, 35.72], [-6.09, 10.34, 35.61], [2.82, 4.02, 35.34], [0.57, 6.27, 35.25], [-1.69, 4.75, 35.0], [-5.85, 8.02, 34.32], [-8.12, 9.43, 34.05], [-1.64, 7.3, 34.01], [0.87, 1.77, 33.92], [3.24, 5.78, 33.86], [-0.58, 5.73, 33.81], [-6.26, 9.81, 33.81], [0.45, 4.14, 33.61], [-4.43, 10.16, 33.45], [-6.65, 11.63, 33.34], [0.62, 6.57, 32.61], [-1.68, 5.29, 32.29], [-6.35, 14.44, 32.08], [-6.52, 9.42, 31.97], [2.41, 4.29, 32.0], [1.37, 5.82, 29.89], [-9.51, 7.37, 31.01], [-0.29, 1.01, 31.29], [-0.05, 3.74, 30.67], [-8.15, 6.39, 29.39], [-5.8, 11.6, 31.03], [1.78, 4.02, 30.25], [-5.7, 15.31, 30.54], [-7.74, 12.25, 29.65], [-5.32, 13.61, 29.73], [3.81, 7.35, 29.91], [-9.24, 10.17, 30.29], [1.2, 3.76, 28.3], [-10.76, 8.04, 28.81], [2.22, 9.7, 49.12], [-8.23, 5.96, 48.72], [-4.96, 12.65, 48.29], [2.66, 7.48, 47.61], [0.27, 8.86, 47.44], [-4.7, 15.07, 47.38], [-2.16, 9.38, 46.76], [-4.3, 5.48, 47.06], [-3.61, 13.49, 47.24], [2.12, 9.29, 47.3], [-2.63, 11.87, 47.02], [-1.7, 1.77, 47.05], [-4.04, 3.08, 46.87], [-8.1, 6.37, 46.03], [-4.71, 13.01, 45.73], [-3.94, 7.35, 45.56], [2.03, 8.91, 45.42], [-0.69, 10.44, 45.22], [-5.66, 5.05, 45.02], [-1.58, 7.77, 44.4], [-3.53, 9.56, 44.14], [-2.34, 12.22, 44.03], [0.91, 7.48, 43.89], [-4.72, 11.78, 43.67], [-0.53, 11.69, 43.8], [-3.38, 7.69, 43.77], [-4.36, 3.18, 43.58], [-3.24, 5.83, 43.43], [-5.19, 7.61, 43.18], [-1.08, 10.31, 42.6], [-6.05, 4.94, 42.36], [-8.91, 6.34, 42.26], [-2.83, 8.03, 41.99], [-2.26, 2.27, 41.9], [1.13, 8.75, 41.65], [-2.87, 11.98, 41.06], [-5.19, 13.23, 40.8], [-4.49, 3.24, 40.69], [-4.8, 5.71, 40.47], [-1.98, 9.71, 40.47], [2.27, 9.71, 40.47], [-3.38, 13.71, 40.47], [3.38, 8.19, 40.25], [-7.22, 6.18, 40.12], [-9.56, 7.44, 39.87], [-2.26, 2.67, 39.28], [1.14, 9.16, 39.03], [-1.11, 11.36, 38.92], [-3.52, 13.08, 38.67], [-3.52, 6.44, 38.57], [-2.85, 9.08, 38.33], [-4.4, 3.78, 37.72], [-6.37, 5.56, 37.48], [3.29, 8.23, 37.37], [-4.79, 11.72, 37.14], [0.86, 7.7, 37.15], [-3.38, 7.69, 37.14], [-0.56, 11.7, 37.13], [-10.04, 7.16, 36.92], [-0.4, 9.83, 36.8], [-2.36, 11.61, 36.54], [-3.9, 6.3, 35.95], [-3.22, 8.94, 35.72], [-3.26, 2.34, 35.61], [-5.66, 4.02, 35.34], [-7.91, 6.27, 35.25], [-4.52, 12.76, 35.0], [3.03, 8.07, 34.25], [0.6, 9.1, 34.13], [-10.01, 7.17, 33.8], [-1.72, 9.77, 34.13], [-5.13, 5.79, 33.78], [-3.29, 13.61, 33.8], [2.35, 9.79, 33.79], [-2.21, 12.03, 33.74], [-1.51, 2.36, 33.5], [-3.97, 3.5, 33.31], [-7.64, 6.4, 32.66], [-4.19, 12.92, 32.26], [-4.23, 7.64, 32.07], [2.28, 9.23, 31.96], [-0.42, 10.39, 32.06], [-5.65, 4.99, 31.42], [-2.34, 8.13, 30.18], [-4.35, 9.87, 30.28], [-1.59, 11.55, 29.93], [-1.55, 5.6, 29.85], [-2.47, 1.76, 29.52], [0.17, 11.33, 30.55], [-4.23, 7.97, 30.21], [-3.59, 3.54, 30.69], [-3.99, 6.13, 29.8], [-6.11, 7.75, 30.09], [0.49, 9.67, 29.67], [-5.03, 4.02, 28.65], [-4.34, 8.17, 28.25]], "relaxed_positions_A": [[-1.61, 9.97, 6.88], [-6.07, 11.96, 7.56], [5.23, 7.97, 7.55], [-7.23, 5.96, 6.89], [-9.88, 7.96, 9.12], [-2.81, 9.96, 9.04], [-2.81, 13.97, 9.01], [-4.23, 11.97, 9.14], [-7.1, 5.95, 11.09], [-5.67, 15.96, 11.13], [-5.66, 11.97, 11.13], [-1.43, 9.97, 11.11], [-4.24, 11.96, 13.11], [-2.83, 13.96, 13.11], [-2.83, 9.96, 13.11], [-9.89, 7.96, 13.12], [-1.41, 9.96, 15.11], [-5.65, 11.97, 15.12], [-5.65, 15.97, 15.12], [-7.06, 5.96, 15.12], [-9.89, 7.97, 17.11], [-2.83, 9.97, 17.12], [-2.83, 13.97, 17.12], [-4.24, 11.98, 17.12], [-7.06, 5.97, 19.12], [-5.65, 15.98, 19.12], [-5.65, 11.98, 19.12], [-1.41, 9.98, 19.12], [-4.24, 11.99, 21.12], [-2.83, 13.99, 21.12], [-2.83, 9.99, 21.12], [-9.89, 7.99, 21.12], [-1.4, 9.99, 23.11], [-5.66, 11.98, 23.1], [5.65, 7.99, 23.12], [-7.09, 5.98, 23.14], [-9.86, 8.01, 25.12], [-2.78, 9.97, 25.13], [-2.84, 14.0, 25.16], [-4.21, 11.97, 25.1], [-7.11, 6.03, 27.17], [-5.83, 8.08, 26.8], [-6.05, 11.97, 26.66], [-1.69, 9.95, 27.3], [-7.26, 9.97, 6.88], [-0.42, 3.95, 7.56], [-0.42, 7.97, 7.55], [4.07, 5.96, 6.89], [1.42, 7.96, 9.12], [-8.46, 9.96, 9.04], [2.84, 5.96, 9.01], [1.42, 3.96, 9.14], [-7.1, 13.96, 11.09], [-0.02, 7.95, 11.13], [-0.01, 3.96, 11.13], [-7.08, 9.97, 11.11], [1.41, 3.95, 13.11], [2.83, 5.95, 13.11], [-8.48, 9.96, 13.11], [1.41, 7.96, 13.12], [-7.06, 9.96, 15.11], [0.0, 3.96, 15.12], [0.0, 7.96, 15.12], [-7.06, 13.97, 15.12], [1.41, 7.97, 17.11], [-8.48, 9.97, 17.12], [2.83, 5.97, 17.12], [1.41, 3.97, 17.12], [-7.06, 13.98, 19.12], [0.0, 7.98, 19.12], [0.0, 3.97, 19.12], [-7.06, 9.98, 19.12], [1.41, 3.98, 21.12], [2.83, 5.98, 21.12], [-8.48, 9.99, 21.12], [1.41, 7.99, 21.12], [-7.06, 9.97, 23.13], [-0.01, 3.97, 23.1], [-0.01, 7.97, 23.11], [-7.06, 14.0, 23.11], [1.43, 7.99, 25.1], [-8.39, 9.98, 25.21], [2.85, 5.98, 25.12], [1.48, 3.96, 25.03], [4.03, 5.96, 27.23], [5.33, 7.91, 26.77], [0.01, 3.96, 26.93], [-7.2, 9.97, 27.38], [-1.61, 1.96, 6.88], [-0.42, 11.96, 7.56], [-6.07, 7.97, 7.55], [-1.58, 5.96, 6.89], [-4.23, 7.96, 9.12], [2.84, 9.96, 9.04], [-2.81, 5.96, 9.01], [-4.23, 3.96, 9.14], [-1.45, 5.95, 11.09], [-5.67, 7.95, 11.13], [-0.01, 11.97, 11.13], [-1.43, 1.96, 11.11], [-4.24, 3.95, 13.11], [-2.83, 5.95, 13.11], [2.83, 9.96, 13.11], [-4.24, 7.96, 13.12], [-1.41, 1.96, 15.11], [0.0, 11.97, 15.12], [-5.65, 7.96, 15.12], [-1.41, 5.96, 15.12], [-4.24, 7.97, 17.11], [2.83, 9.97, 17.12], [-2.83, 5.97, 17.12], [-4.24, 3.97, 17.12], [-1.41, 5.97, 19.12], [-5.65, 7.98, 19.12], [0.0, 11.98, 19.12], [-1.41, 1.97, 19.12], [-4.24, 3.98, 21.12], [-2.83, 5.98, 21.12], [2.83, 9.99, 21.12], [-4.24, 7.99, 21.12], [-1.43, 1.98, 23.13], [0.0, 12.0, 23.13], [-5.65, 7.96, 23.1], [-1.44, 5.97, 23.18], [-4.18, 7.96, 25.05], [2.79, 10.02, 25.15], [-2.81, 5.93, 25.26], [-4.29, 3.98, 25.2], [-1.36, 5.92, 27.29], [-0.35, 8.06, 26.75], [-0.28, 11.91, 27.03], [-1.44, 2.01, 27.13], [-6.27, 9.75, 49.13], [0.24, 6.01, 48.73], [-2.14, 4.69, 48.3], [-5.83, 7.53, 47.62], [-8.22, 8.91, 47.45], [-1.89, 7.11, 47.4], [0.65, 1.42, 46.77], [-7.14, 13.54, 47.07], [-0.8, 5.53, 47.25], [-6.37, 9.34, 47.31], [0.19, 3.91, 47.03], [-4.54, 9.82, 47.06], [-6.88, 11.14, 46.88], [0.37, 6.42, 46.04], [-1.9, 5.05, 45.74], [4.53, 7.4, 45.57], [-6.46, 8.96, 45.43], [-9.18, 10.49, 45.23], [2.8, 5.1, 45.03], [-10.07, 7.82, 44.41], [-0.72, 1.6, 44.15], [0.47, 4.27, 44.04], [-7.58, 7.53, 43.9], [-1.91, 3.82, 43.68], [2.29, 3.73, 43.81], [5.08, 7.74, 43.78], [-7.2, 11.24, 43.59], [-6.08, 13.88, 43.44], [3.28, 7.66, 43.2], [-9.57, 10.36, 42.61], [2.42, 4.99, 42.37], [-0.45, 6.39, 42.27], [-0.02, 0.07, 42.0], [-5.09, 10.32, 41.91], [-7.36, 8.8, 41.66], [-0.06, 4.02, 41.07], [-2.38, 5.27, 40.81], [-7.33, 11.3, 40.71], [3.67, 5.76, 40.48], [0.84, 1.75, 40.48], [-6.22, 9.76, 40.48], [-0.57, 5.76, 40.48], [-5.11, 8.24, 40.26], [1.24, 6.23, 40.13], [-1.09, 7.49, 39.88], [-5.1, 10.73, 39.29], [-7.35, 9.21, 39.04], [1.71, 3.4, 38.93], [-0.71, 5.13, 38.68], [-6.36, 14.5, 38.58], [-0.03, 1.12, 38.34], [-7.23, 11.83, 37.73], [2.09, 5.61, 37.49], [-5.2, 8.28, 37.38], [-1.98, 3.76, 37.15], [-7.63, 7.75, 37.16], [5.09, 7.74, 37.15], [2.25, 3.74, 37.14], [-1.57, 7.21, 36.93], [-8.89, 9.88, 36.81], [0.45, 3.65, 36.55], [-6.74, 14.36, 35.96], [-0.41, 0.98, 35.73], [-6.1, 10.39, 35.62], [2.81, 4.07, 35.35], [0.56, 6.32, 35.26], [-1.71, 4.8, 35.01], [-5.89, 8.07, 34.36], [-8.13, 9.5, 34.12], [-1.63, 7.3, 34.0], [0.8, 1.72, 33.74], [3.17, 5.82, 33.79], [-0.57, 5.74, 33.81], [-6.28, 9.85, 33.83], [0.45, 4.15, 33.69], [-4.45, 10.18, 33.47], [-6.65, 11.67, 33.34], [0.67, 6.57, 32.66], [-1.65, 5.29, 32.31], [-6.4, 14.44, 32.1], [-6.56, 9.42, 32.01], [2.39, 4.27, 32.01], [1.36, 5.79, 29.94], [-9.54, 7.34, 31.06], [-0.24, 1.01, 31.49], [-0.05, 3.71, 30.73], [-8.21, 6.51, 29.32], [-5.79, 11.59, 30.95], [1.76, 3.99, 30.25], [-5.74, 15.37, 30.59], [-7.76, 12.23, 29.67], [-5.4, 13.67, 29.78], [3.79, 7.52, 29.99], [-9.25, 10.16, 30.35], [1.18, 3.72, 28.33], [-10.8, 8.14, 28.92], [2.21, 9.75, 49.13], [-8.24, 6.01, 48.73], [-4.97, 12.7, 48.3], [2.65, 7.53, 47.62], [0.25, 8.91, 47.45], [-4.71, 15.12, 47.4], [-2.18, 9.43, 46.77], [-4.32, 5.53, 47.07], [-3.62, 13.54, 47.25], [2.1, 9.34, 47.31], [-2.64, 11.92, 47.03], [-1.71, 1.82, 47.06], [-4.05, 3.13, 46.88], [-8.11, 6.42, 46.04], [-4.72, 13.06, 45.74], [-3.95, 7.4, 45.57], [2.02, 8.96, 45.43], [-0.7, 10.49, 45.23], [-5.68, 5.1, 45.03], [-1.6, 7.82, 44.41], [-3.54, 9.61, 44.15], [-2.35, 12.27, 44.04], [0.9, 7.53, 43.9], [-4.73, 11.83, 43.68], [-0.54, 11.74, 43.81], [-3.4, 7.74, 43.78], [-4.37, 3.23, 43.59], [-3.25, 5.88, 43.44], [-5.2, 7.66, 43.2], [-1.09, 10.36, 42.61], [-6.06, 4.99, 42.37], [-8.92, 6.39, 42.27], [-2.84, 8.08, 42.0], [-2.27, 2.31, 41.91], [1.12, 8.8, 41.66], [-2.89, 12.03, 41.07], [-5.2, 13.28, 40.81], [-4.5, 3.29, 40.71], [-4.81, 5.76, 40.48], [-1.99, 9.76, 40.48], [2.25, 9.76, 40.48], [-3.39, 13.76, 40.48], [3.37, 8.24, 40.26], [-7.23, 6.23, 40.13], [-9.57, 7.49, 39.88], [-2.27, 2.72, 39.29], [1.13, 9.21, 39.04], [-1.12, 11.41, 38.93], [-3.53, 13.13, 38.68], [-3.53, 6.49, 38.58], [-2.86, 9.12, 38.34], [-4.41, 3.82, 37.73], [-6.38, 5.61, 37.49], [3.28, 8.28, 37.38], [-4.8, 11.76, 37.15], [0.85, 7.75, 37.16], [-3.39, 7.74, 37.15], [-0.57, 11.75, 37.14], [-10.05, 7.21, 36.93], [-0.41, 9.88, 36.81], [-2.38, 11.66, 36.55], [-3.92, 6.35, 35.96], [-3.23, 8.99, 35.73], [-3.27, 2.39, 35.62], [-5.67, 4.07, 35.35], [-7.92, 6.32, 35.26], [-4.53, 12.81, 35.01], [2.97, 8.09, 34.36], [0.56, 9.14, 34.22], [-10.02, 7.2, 33.83], [-1.8, 9.76, 34.03], [-5.15, 5.81, 33.71], [-3.3, 13.64, 33.81], [2.3, 9.8, 33.82], [-2.21, 12.08, 33.78], [-1.57, 2.37, 33.52], [-4.0, 3.51, 33.34], [-7.66, 6.45, 32.69], [-4.2, 12.93, 32.3], [-4.24, 7.6, 32.12], [2.21, 9.17, 32.04], [-0.44, 10.34, 32.08], [-5.75, 4.92, 31.43], [-2.34, 8.07, 30.27], [-4.34, 9.8, 30.4], [-1.7, 11.48, 29.98], [-1.64, 5.38, 29.74], [-2.58, 1.91, 29.31], [0.08, 11.28, 30.53], [-4.22, 7.91, 30.24], [-3.69, 3.47, 30.74], [-4.0, 6.06, 29.91], [-6.09, 7.71, 30.14], [0.44, 9.62, 29.7], [-5.11, 4.0, 28.68], [-4.3, 8.13, 28.31]], "largest_force_eV_per_A": 0.061}, "notes_on_the_results": {"warnings": ["AgSbF₆'s bare levels, and so the dipole, are those of its partly filled plane, and may be far from a real surface's. So may the line-up, where the crystals hardly bond.", "The joined cell has rearranged, moving an atom of Ag in AgSbF₆ by 3.5 Å, and another search could end elsewhere.", "AgSbF₆ relaxed to a volume 6% under that of the measured structure from which it started."]}, "run_times": ["structure search with the learned potential PET-MAD and D3 (324 atoms): 2,692 s on 16 vCPUs (AMD EPYC).", "r²SCAN+rVV10 potentials and edges of a bulk crystal in our DFT code, 2 runs (4 to 32 atoms): 7 to 9 s each on 16 vCPUs (AMD EPYC, Intel Xeon).", "HSE06 band edges of a bulk crystal in our DFT code (4 atoms): 9 s on 16 vCPUs (AMD EPYC).", "HSE06 band edges of a bulk crystal in our DFT code (32 atoms): 10 s on 60 vCPUs (AMD EPYC).", "r²SCAN+rVV10 relaxation of a slab in our DFT code, 4 runs (132 to 324 atoms): 402 to 3,978 s each on 16 vCPUs (Intel Xeon).", "r²SCAN+rVV10 single point of a slab in our DFT code, 3 runs (132 to 324 atoms): 100 to 601 s each on 16 vCPUs (Intel Xeon)."]}